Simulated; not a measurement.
{"formula": "Ag7PS6", "space_group": "P2_13", "property": "spin–orbit splittings at the band edges", "method": {"name": "r²SCAN with spin–orbit coupling", "program": "dft", "known_error": "In our tests on 11 semiconductors with no atom heavier than tellurium, r²SCAN's split-off energies were typically 5% under the measured ones (in Carrier and Wei, arXiv:cond-mat/0403409), while its gaps are usually too narrow, and its spin splittings have had only one test against measurement (Sakano et al., arXiv:1205.3005)."}, "notes": ["The bands, and so the gap, were made self-consistent with spin–orbit coupling, with no atom moved.", "The remaining notes are on the crystal's structure and ground state.", "r²SCAN puts Cu's and Ag's filled d levels too high, so such a compound's gap is typically 0.6 to 1.1 eV too narrow, and can close."], "structure": {"cell": {"a": 10.433}, "sites": [["Ag", "4a", 0.0983, 0.0983, 0.0983], ["Ag", "12b", 0.016, 0.3499, 0.3226], ["Ag", "12b", 0.0265, 0.762, 0.7608], ["P", "4a", 0.4982, 0.4982, 0.4982], ["S", "4a", 0.2317, 0.2317, 0.2317], ["S", "4a", 0.6132, 0.6132, 0.6132], ["S", "4a", 0.9655, 0.9655, 0.9655], ["S", "12b", 0.1065, 0.6219, 0.1153]], "relaxed_in": "r²SCAN", "starting_structure": "a calculated one from the Materials Project"}, "values": {"r²SCAN_gap_without_the_coupling_eV": 1.34, "r²SCAN_gap_with_the_coupling_eV": 1.28, "valence_top_at": "Γ", "conduction_bottom_at": "Γ", "valence_spin_splitting_meV": 0, "valence_spin_splitting_coefficient_α_eV_Å": 0.11, "conduction_spin_splitting_meV": 0, "conduction_spin_splitting_coefficient_α_eV_Å": "under 0.05"}, "ground_state": {"method": "r²SCAN", "program": "dft", "energy_above_hull_meV_per_atom": 0, "magnetic_order": "none"}, "notes_on_the_results": {"notes": ["Without the coupling, neither edge is a threefold level that lies clear of the other bands, so no split-off energy is given.", "Spins at the valence edge: the band's two branches lie within 1 meV of each other. Near Γ they part by 2αk, with a linear coefficient α of 0.11 eV Å in every direction. The spins point towards the point or away from it, in a radial pattern. Their component along any one axis makes up at most 33% of their squared length, with each direction of k weighted by its splitting squared. Rashba's pattern makes up 0% of the spins' squared length, with the same weights.", "Spins at the conduction edge: the band's two branches lie within 1 meV of each other. Near Γ they have no splitting that is linear in k, or one with a coefficient under 0.05 eV Å. The fit gives about 0.005, which is too small to be resolved here."]}, "run_times": {"this_property": ["r²SCAN+SOC single point with band energies (56 atoms, 3×3×3 k-mesh, with a search for the band edges over many further k-points): 9.9 min on 16 vCPUs (AMD EPYC)."]}}